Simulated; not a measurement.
{"formula": "KAcO2", "space_group": "R-3m", "property": "refractive index and optical absorption", "method": {"name": "r²SCAN by independent particles, moved to HSE06's gap, without excitons, local fields, phonons or spin–orbit coupling", "program": "dft", "known_error": "In our tests on 54 crystals with direct gaps over 1.2 eV, it missed the refractive index measured below the gap by 3% on average, while Abbe numbers were about a quarter too high, and absorption near the edge was often only half the measured."}, "notes": ["Coordinates of k are in the reciprocal axes of the conventional cell.", "The remaining notes are on the crystal's structure and ground state.", "The gap in r²SCAN is typically 20 to 30% too narrow, by our tests.", "With spin–orbit coupling a gap in r²SCAN is usually too narrow, so it needn't be nearer the real one than the gap without."], "caution": "Some of these results are doubtful; see the notes after them.", "structure": {"cell": {"a": 3.855, "c": 18.797}, "sites": [["K", "3a", 0, 0, 0], ["Ac", "3b", 0, 0, 0.5], ["O", "6c", 0, 0, 0.2325]], "relaxed_in": "r²SCAN", "starting_structure": "a calculated one from the Alexandria database"}, "values": {"refractive_index_at_long_wavelengths": 1.82, "electronic_permittivity": 3.31, "refractive_index_at_589_nm": 1.85, "refractive_index_at_589_nm_by_polarisation": {"across c": 1.88, "along c": 1.8}, "birefringence_at_long_wavelengths": 0.075, "birefringence_at_589_nm": 0.082, "abbe_number": 37, "onset_of_direct_absorption_at_1_per_μm_eV": 5.14, "onset_above_band_gap_eV": 0.6, "onset_of_direct_absorption_at_10_per_μm_eV": 5.51, "direct_absorption_at_589_nm_per_μm": 0, "efficiency_of_an_ideal_solar_cell_0.5_μm_thick_by_direct_absorption_percent": 0.0}, "ground_state": {"method": "r²SCAN", "program": "dft", "energy_above_hull_meV_per_atom": 0, "magnetic_order": "none"}, "notes_on_the_results": {"notes": ["Every transition is moved up by 0.94 eV, which makes the least direct gap 5.04 eV, as in HSE06. The band gap in HSE06 is 4.54 eV, and without phonons nothing is absorbed between the two.", "The transition across r²SCAN's least direct gap, at the zone-boundary point k = (0, 0.5, 1), is forbidden or nearly so: its Kane energy 2|p|²/m is under 0.01 eV. No transition at that point up to 3.0 eV higher has a mean Kane energy of 1 eV.", "Some polarisation reaches 1 per μm at 5.13 eV, and at 5.39 eV all of them do, a spread of 0.26 eV. By axis, it is first reached at 5.13 eV across c and 5.39 eV along c.", "Up to 12 eV, the mean ε₂, smoothed by 0.1 eV, has peaks of 2.4 at 6.4 eV, 3.5 at 8.9 eV and 4.3 at 10.4 eV.", "Spin–orbit coupling, which is left out, narrows the least direct gap by 0.21 eV, and may move the onsets by as much.", "The onsets share the error of HSE06's gap. In our tests on crystals other than halides to which it gave 4 to 6 eV, HSE06 missed 14 measured band gaps by 0.4 eV on average, nearly always too narrow, and 28 edges of absorption by as much, either way."]}, "run_times": {"this_property": ["HSE06 single point with band energies (4 atoms, 64 k-points, bands at 1 k-point): 9 s on 16 vCPUs (AMD EPYC).", "r²SCAN single point with independent-particle optics, 2 runs (4 atoms, 242 k-points): 6 s (1 k-point for the optics, 21 empty bands) and 4.7 min (29 empty bands, k·p interpolation between the k-points) on 4 vCPUs (AMD EPYC).", "Together these used 21 vCPU-minutes."]}}